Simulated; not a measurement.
{"formula": "Sr4CaMg2", "space_group": "R-3m", "property": "plasma frequency and Fermi velocity", "method": {"name": "r²SCAN", "program": "The DFT code and BoltzTraP2 26.3.1", "known_error": "In our tests on 28 metals, its plasma frequencies missed the measured ones by 13% in the median and were mostly too high, most of all in the magnets Fe and FeSn, at 1.7 and 2.6 times the measured."}, "notes": ["BoltzTraP2 interpolated the bands from 213 irreducible k-points. The sums over the Fermi surface are at 300 K, without spin–orbit coupling. The plasma frequency is Drude's, unscreened. All electrons are taken to have one mean free path λ, which isn't calculated. Correlations that make electrons heavier are left out."], "structure": {"cell": {"a": 6.202, "c": 27.063}, "sites": [["Sr", "6c", 0, 0, 0.1419], ["Sr", "6c", 0, 0, 0.4084], ["Ca", "3a", 0, 0, 0], ["Mg", "6c", 0, 0, 0.2741]], "relaxed_in": "r²SCAN", "starting_structure": "a calculated one from the Alexandria database"}, "values": {"plasma_frequency_eV": 2.52, "rms_fermi_velocity_1e5_m_per_s": 3.04, "resistivity_times_mean_free_path_1e-16_ohm_m2": 25.9, "lowest_plasma_frequency_eV": 2.29, "highest_plasma_frequency_eV": 2.93, "resistivity_times_mean_free_path_along_best_axis_1e-16_ohm_m2": 19.7, "resistivity_times_mean_free_path_along_worst_axis_1e-16_ohm_m2": 30.6}, "ground_state": {"method": "r²SCAN", "program": "dft", "energy_above_hull_meV_per_atom": 84, "magnetic_order": "none"}, "notes_on_the_results": {"notes": ["The plasma frequency is 2.29 eV in the ab plane and 2.93 along c, with a root mean square of 2.52. On their own k-mesh, these sums have 1.13 states per eV and atom at the Fermi level.", "The resistivity times λ is 30.6 × 10⁻¹⁶ Ω m² in the ab plane and 19.7 along c, with a harmonic mean of 25.9."]}, "run_times": {"this_property": ["r²SCAN single point with band energies (7 atoms, 196 k-points, bands at 35 k-points): 15 s on 4 vCPUs (AMD EPYC).", "r²SCAN single point with band energies, 4 runs (7 atoms, 196 k-points): from 7 s (bands at 213 k-points) to 14 s (bands at 320 k-points) on 16 vCPUs (AMD EPYC), summing to 42 s.", "BoltzTraP2, band interpolation and Boltzmann transport, 3 runs (7 atoms, 7 bands): from 5 s (35 irreducible k-points) to 5 s (213 irreducible k-points) on 4 vCPUs (AMD EPYC), summing to 15 s.", "Together these used 13 vCPU-minutes."]}}